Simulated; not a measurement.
{"formula": "SrGe2", "space_group": "P-3m1", "property": "relaxed structure and ground state", "method": {"name": "rev-vdW-DF2", "program": "VASP 6.6.1", "in_general": "The crystal is relaxed with density functional theory in VASP, a plane-wave PAW code, using rev-vdW-DF2, a nonlocal van der Waals functional, with spin. DFT starts from a learned potential's guess (PET-MAD or PET-OMat) where that lies near the starting structure, and from the starting structure too where the guess goes far. A few collinear magnetic orders are tried wherever a moment survives, and the relaxation keeps the starting symmetry unless such an order lowers it. All this is at 0 K, for perfectly ordered crystals, without zero-point energy, spin–orbit coupling or a Hubbard U. VASP gives the energies, forces and stresses, and our own optimiser moves the atoms and the cell, with the stress corrected for the finite cutoff."}, "values": {"volume_Å3_per_atom": 25.36, "density_g_per_cm3": 5.08, "formation_energy_eV_per_atom": -0.558, "band_gap_eV": 0.0, "magnetic_order": "none"}, "structure": {"cell": {"a": 4.144, "c": 5.115}, "sites": [["Sr", "1a", 0, 0, 0], ["Ge", "2d", "1/3", "2/3", 0.4014]], "relaxed_in": "rev-vdW-DF2", "starting_structure": "a measured one from the Crystallography Open Database", "before_relaxation": {"space_group": "P-3m1", "cell": {"a": 4.104, "c": 5.165}, "sites": [["Sr", "1a", 0, 0, 0], ["Ge", "2d", "1/3", "2/3", 0.406]]}}, "measured": ["Measured at an unlisted temperature: a = 4.104 Å and c = 5.165 Å (Zeitschrift für Naturforschung B 34, 524, 1979; COD 7221212). That crystal was made under high pressure. The relaxed volume is 1.0% larger. In the measured cell, the relaxed fractional coordinates put every atom within 0.03 Å of its measured place."], "notes_on_the_results": {"notes": ["Relaxed SrGe₂: space group P-3m1, 3 atoms in the primitive cell, 25.36 Å³ per atom, 5.08 g/cm³", "Neighbours: Sr has 6 Ge at 3.15 Å [octahedron, angles 82 to 98°]. Ge has 3 Ge at 2.60 Å and 3 Sr at 3.15 Å.", "Formation energy: −0.558 eV per atom, from fcc Sr (space group Fm-3m) and Ge (space group Fd-3m).", "Magnetism: no moments survive from a start with parallel spins.", "Band gap (rev-vdW-DF2): none, as the valence and conduction bands overlap, by at least 0.29 eV. The density of states at the Fermi level, averaged over about 0.1 eV, is 0.12 per eV per atom."]}, "run_times": {"this_calculation": ["VASP, rev-vdW-DF2 single point (3 atoms, 72 k-points, spin-polarised, light settings): 81 s on 16 vCPUs (AMD EPYC).", "The learned potential PET-OMat, finite-difference Hessian to precondition DFT's relaxation, 3 runs (3 atoms): 8 to 9 s each on 4 vCPUs (AMD EPYC), summing to 26 s.", "VASP, rev-vdW-DF2 relaxation, 3 runs (3 atoms): from 73 s (288 k-points, 4 steps) to 3.2 min (1,764 k-points, 3 steps) on 16 vCPUs, summing to 6.2 min.", "VASP, rev-vdW-DF2 single point with band energies (3 atoms, 800 k-points, bands at 841 k-points): 1.8 min on 16 vCPUs (Intel Xeon).", "Together these used 2.5 vCPU-hours."]}}